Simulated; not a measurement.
{"formula": "C14H13N3O2S", "space_group": "P-1", "property": "spin–orbit splittings at the band edges", "method": {"name": "r²SCAN with spin–orbit coupling", "program": "dft", "known_error": "In our tests on 11 semiconductors with no atom heavier than tellurium, r²SCAN's split-off energies were typically 5% under the measured ones (in Carrier and Wei, arXiv:cond-mat/0403409), while its gaps are usually too narrow, and its spin splittings have had only one test against measurement (Sakano et al., arXiv:1205.3005)."}, "notes": ["The bands, and so the gap, were made self-consistent with spin–orbit coupling, with no atom moved.", "The crystal has an inversion, which with time reversal keeps every level twofold, so no band's spins are split.", "Coordinates of k are in the reciprocal axes of the conventional cell.", "The remaining notes are on the crystal's structure and ground state.", "In a crystal of molecules, the gap in r²SCAN+rVV10 was typically 35 to 45% narrower than by G₀W₀ in our tests."], "values": {"r²SCAN_gap_without_the_coupling_eV": 2.64, "r²SCAN_gap_with_the_coupling_eV": 2.64, "valence_top_at": "zone-boundary point k = (0, 0.5, 0)", "conduction_bottom_at": "zone-boundary point k = (0, 0.5, −0.5)", "valence_spin_splitting_meV": 0, "valence_spin_splitting_coefficient_α_eV_Å": 0, "conduction_spin_splitting_meV": 0, "conduction_spin_splitting_coefficient_α_eV_Å": 0}, "structure": {"cell": {"a": 7.351, "b": 9.475, "c": 10.411, "alpha": 113.67, "beta": 91.67, "gamma": 108.18}, "sites": [["C", "2i", 0.0259, 0.2581, 0.3623], ["C", "2i", 0.0525, 0.2906, 0.1354], ["C", "2i", 0.0473, 0.8172, 0.7976], ["C", "2i", 0.2091, 0.5205, 0.0802], ["C", "2i", 0.2705, 0.3843, 0.8673], ["C", "2i", 0.2809, 0.9383, 0.3621], ["C", "2i", 0.3092, 0.2559, 0.7527], ["C", "2i", 0.3332, 0.5557, 0.9086], ["C", "2i", 0.3559, 0.5686, 0.6762], ["C", "2i", 0.4028, 0.1009, 0.1875], ["C", "2i", 0.412, 0.644, 0.8249], ["C", "2i", 0.4191, 0.6553, 0.597], ["C", "2i", 0.4595, 0.1791, 0.336], ["C", "2i", 0.4676, 0.1898, 0.109], ["H", "2i", 0.0062, 0.6295, 0.5814], ["H", "2i", 0.0287, 0.9357, 0.8526], ["H", "2i", 0.0467, 0.8298, 0.5964], ["H", "2i", 0.1826, 0.2881, 0.3847], ["H", "2i", 0.1414, 0.9213, 0.3064], ["H", "2i", 0.2038, 0.8416, 0.8167], ["H", "2i", 0.2591, 0.9067, 0.4514], ["H", "2i", 0.2563, 0.4423, 0.6232], ["H", "2i", 0.3102, -0.0277, 0.1335], ["H", "2i", 0.3524, 0.8634, 0.2879], ["H", "2i", 0.4012, 0.2986, 0.684], ["H", "2i", 0.3752, 0.5975, 0.4822], ["H", "2i", 0.4237, 0.1302, -0.0059], ["O", "2i", 0.2525, 0.1107, 0.7303], ["O", "2i", 0.4037, 0.1078, 0.4242], ["N", "2i", 0.0971, 0.2371, 0.0092], ["N", "2i", 0.1858, 0.3667, 0.9803], ["N", "2i", 0.2956, 0.6378, 0.0409], ["S", "2i", 0.1202, 0.5072, 0.227]], "relaxed_in": "r²SCAN+rVV10", "starting_structure": "a measured one from the Crystallography Open Database"}, "ground_state": {"method": "r²SCAN+rVV10", "program": "dft", "energy_above_hull_meV_per_atom": 267, "magnetic_order": "none"}, "notes_on_the_results": {"notes": ["Without the coupling, neither edge is a threefold level that lies clear of the other bands, so no split-off energy is given.", "The remaining notes are on the crystal's structure and ground state.", "Its volume ends 7% smaller than in the measured structure from which it began. The calculation leaves out thermal and zero-point expansion."]}, "run_times": {"this_property": ["r²SCAN single point, 2 runs (66 atoms): 13 s (18 k-points) and 17 s (72 k-points) on 16 vCPUs.", "r²SCAN single point with band energies, 2 runs (66 atoms, 18 k-points): 12 s (bands at 38 k-points) and 17 s (bands at 77 k-points) on 16 vCPUs (AMD EPYC).", "r²SCAN+SOC single point with band energies (66 atoms, 18 k-points, with a search for the band edges over many further k-points): 20 s on 16 vCPUs (AMD EPYC).", "Together these used 21 vCPU-minutes."]}}